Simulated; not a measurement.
{"formula": "SrPt2Au10", "space_group": "Fmmm", "property": "orbital make-up of the electronic states", "method": {"name": "r²SCAN, with Löwdin's projections of the states", "program": "our DFT code", "known_error": "In our tests on 61 crystals, our DFT code and VASP agreed within 0.05 eV on a centre and 1 point on a share nine times in ten, but another choice of orbitals often changes a share by 10 to 60% of itself, and typically moves a centre by 0.1 eV, or by 0.3 for an early metal's d and 0.7 for a metal's p."}, "notes": ["Our DFT code projects the states on free atoms' orbitals, made orthogonal by Löwdin's method, and our own script averages over energy, so counts and shares are approximate.", "A shell's centre is the mean energy of the middle 80% of its filled states, over all its element's atoms, and its marks are the means around their 10% and 90% points. Its count includes its share of the bonds, so a formally empty shell has one too.", "Energies are from the Fermi level, and states are counted down to −12 eV. A shell may have gaps between its marks, so its centre is a mean and needn't be a level. Weight in a distant band can pull a mark far out, and the centre too.", "Densities of states are of both spins, and are converged to about 5%, except beside narrow peaks and in dips. Those at the Fermi level are averaged over about 0.1 eV, so beside a steep edge they take in its tail.", "The empty d shell of Sr is projected on for the shares, and not for the counts.", "The d shell of Sr is wide enough to take in part of the neighbours' states, so its weight at the Fermi level can be too high.", "These states are calculated without spin–orbit coupling, which would split Au 5d and Pt 5d."], "caution": "Some of these results are doubtful; see the notes after them.", "values": {"filled_shells": {"Pt 5d": {"electrons_per_atom": 9.2, "centre_eV": -2.74, "lower_mark_eV": -5.6, "upper_mark_eV": -0.8}, "Au 5d": {"electrons_per_atom": 9.8, "centre_eV": -4.16, "lower_mark_eV": -6.1, "upper_mark_eV": -2.2}}, "states_at_the_fermi_level_per_eV_per_atom": 0.27, "mean_states_per_eV_per_atom_in_ranges_from_the_fermi_level": {"−1.5 to 0 eV": 0.55, "−0.3 to 0 eV": 0.31, "0 to 0.3 eV": 0.28, "0 to 1.5 eV": 0.27}, "shares_at_the_fermi_level_percent": {"Au 5d": 23, "Pt 5d": 22, "Sr 4d": 5, "the rest": 51}, "states_at_the_fermi_level_per_eV_per_atom_of_its_element": {"Sr 4d": 0.16, "Pt 5d": 0.38, "Au 5d": 0.08}}, "structure": {"cell": {"a": 5.704, "b": 13.058, "c": 13.253}, "sites": [["Sr", "4a", 0, 0, 0], ["Pt", "8d", 0.25, 0, 0.25], ["Au", "8e", 0.25, 0.25, 0], ["Au", "16m", 0, 0.1089, 0.3896], ["Au", "16m", 0, 0.1697, 0.174]], "relaxed_in": "r²SCAN", "starting_structure": "a calculated one from the Alexandria database"}, "ground_state": {"method": "r²SCAN", "program": "our DFT code", "energy_above_hull_meV_per_atom": 22, "magnetic_order": "none"}, "notes_on_the_results": {"notes": ["Within 1.5 eV of the Fermi level the density of states, per eV and atom and averaged over about 0.1 eV, is highest (1.02) at the lower end of that range. Within 1.5 eV of the Fermi level it is lowest (0.24) at +0.80 eV.", "The rest of the states lies in shells that aren't named, such as most elements' outer s, or in no orbital, as between the atoms. At the Fermi level it is so large that the named shells are a poor description. Most metals' empty p shells aren't projected on, so their neighbours' counts and shares take in part of that weight."]}, "run_times": {"this_property": ["Our DFT code, r²SCAN single point with density of states, 2 runs (13 atoms, 7×7×7 k-mesh, 14×14×14 k-mesh for the density of states): 71 to 74 s each on 16 vCPUs (AMD EPYC).", "Of these, the runs added for the analysis of the shells (methods run: r²SCAN) used 19 vCPU-minutes.", "Of these, the runs added for the analysis of the Fermi level (methods run: r²SCAN) used 20 vCPU-minutes.", "A calculation may also rest on runs that weren't added for it."]}}